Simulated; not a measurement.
{"material": "amorphous SrO on InAs", "family": "amorphous insulators on silicon, germanium and other cubic channels", "design": {"channel": "InAs", "host": "Sr", "guest": null, "share": 0.1, "nitrogen": 0}, "what": "one periodic stack of amorphous SrO and InAs(001), with two interfaces", "formula": "In48Sr75As40O87", "method": "A stack is periodic, with two abrupt interfaces on InAs(001), and has no native oxide, interlayer, hydrogen or fixed charge. Both of the channel's faces end in In. The insulator has just enough extra anions to take the electrons of the faces' cut bonds. The insulator was melted and quenched between the faces by the learned potential PET-MAD, with every mass set to 25 u, under restraints that keep the channel whole, its back bonds free of anions, the anions apart and the film unpolarised. Then r²SCAN relaxed it for up to about eight steps at one k-point, with the channel's inner planes held, and lined up the two sides by the potentials at their atoms. The insulator's edges are medians over 6 cells of the glass alone, which PET-MAD quenched and r²SCAN relaxed. They are from PBE0 with 1/ε∞ of exact exchange, in one snapshot of PET-MAD's zero-point and 300 K vibrations. The channel's edges are HSE06's at r²SCAN's lattice, with the valence edge raised as spin–orbit coupling raises r²SCAN's. The code is our DFT code, but for the channel's lattice and spin–orbit shift and the glass's ε∞, which are VASP's.", "check_against_measurements": {"summary": "This method failed its check, against internal photoemission from one group on 12 channels and photoemission from seven groups on silicon. Between channels, a change in the insulator's conduction edge over the channel's valence edge was 0.68 eV off (root mean square), where 0.5 was allowed and predicting no change gives 0.70. A change of insulator was 0.69 eV off for electrons, against 0.64, and 0.87 for holes, against 0.92. Without silica, both were about twice as far off as predicting no change. Against internal photoemission, the conduction edges of insulators other than silica lay 0.5 eV too low on silicon, on average, and 0.5 eV too high on germanium. Barriers for holes were 0.7 eV too high on average, and Al₂O₃'s and HfO₂'s on silicon 0.9 to 2.3 eV too high. Nine of the alloy channels weren't compared, SiGe among them. The channel's gap, which the barrier for electrons subtracts, is unchecked, as are the density, the permittivity and the bonds.", "properties": {}}, "caveats": ["The potential feels no long-range field, and it sets where the ions near the interface end up, and so the interface's dipole. Melting eight pairs again in r²SCAN moved their mean barriers by up to 0.7 eV, and the standard errors leave that out.", "A stack has a gap if r²SCAN gives it over 0.3 eV at its one k-point. The others are averaged in, and the mean is unsound if they are the majority.", "By our own rule, a cell is partly crystallised if its cations' strongest Bragg peak is over half a perfect crystal's. Glassy ones have 0.15 to 0.4 of it, and some lie between.", "The hybrid's gaps of these glasses can miss those of real films by about 2 eV either way. Silica's is 9.9 eV against a measured 8.9 (Afanas'ev and Stesmans, 2000)."], "this_stack": {"electron_barrier_ev": 2.463, "hole_barrier_ev": 1.426, "r2scan_gap_at_one_k_point_ev": 1.173}, "mean_of_all_stacks": {"electron_barrier_ev": 2.475, "hole_barrier_ev": 1.414, "percent_with_a_gap": 90.0}, "partly_crystallised": false, "strongest_bragg_peak_of_the_cations": 0.281, "mean_atom_of_the_channel_faces": {"bonds_to_insulator_anions": 2.25, "bonds_to_insulator_cations": 0.0, "bonds_along_the_face": 0.0, "share_with_under_four_bonds": 0.0}, "largest_force_left_ev_angstrom": 0.045, "quench_ps": 13.8, "structure_from_learned_potential": {"lattice_angstrom": [[12.219, 0.0, 0.0], [0.0, 12.219, 0.0], [0.0, 0.0, 39.408]], "sites_fractional": [["In", 0.9994, 0.9994, 0.3852], ["In", 0.2546, 0.2588, 0.4016], ["In", 0.0208, 0.5207, 0.3811], ["In", 0.2347, 0.7296, 0.3897], ["In", 0.5208, 0.016, 0.3924], ["In", 0.7208, 0.2239, 0.3928], ["In", 0.4832, 0.4785, 0.3804], ["In", 0.7885, 0.7897, 0.3923], ["As", 0.1316, 0.3647, 0.3512], ["As", 0.3702, 0.125, 0.3542], ["As", 0.133, 0.8748, 0.3501], ["As", 0.3755, 0.6312, 0.3485], ["As", 0.631, 0.3658, 0.3479], ["As", 0.8702, 0.1324, 0.3513], ["As", 0.6319, 0.878, 0.3529], ["As", 0.8724, 0.6368, 0.3488], ["In", 0.0006, 0.2534, 0.3106], ["In", 0.2569, 0.0048, 0.3109], ["In", 0.0038, 0.7536, 0.3095], ["In", 0.2485, 0.4965, 0.3105], ["In", 0.4929, 0.242, 0.3107], ["In", 0.7506, 0.0019, 0.3107], ["In", 0.5056, 0.7565, 0.3106], ["In", 0.7521, 0.5026, 0.3094], ["As", 0.125, 0.125, 0.2713], ["As", 0.375, 0.375, 0.2713], ["As", 0.125, 0.625, 0.2713], ["As", 0.375, 0.875, 0.2713], ["As", 0.625, 0.125, 0.2713], ["As", 0.875, 0.375, 0.2713], ["As", 0.625, 0.625, 0.2713], ["As", 0.875, 0.875, 0.2713], ["In", 0.0, 0.0, 0.2325], ["In", 0.25, 0.25, 0.2325], ["In", 0.0, 0.5, 0.2325], ["In", 0.25, 0.75, 0.2325], ["In", 0.5, 0.0, 0.2325], ["In", 0.75, 0.25, 0.2325], ["In", 0.5, 0.5, 0.2325], ["In", 0.75, 0.75, 0.2325], ["As", 0.125, 0.375, 0.1938], ["As", 0.375, 0.125, 0.1938], ["As", 0.125, 0.875, 0.1938], ["As", 0.375, 0.625, 0.1938], ["As", 0.625, 0.375, 0.1938], ["As", 0.875, 0.125, 0.1938], ["As", 0.625, 0.875, 0.1938], ["As", 0.875, 0.625, 0.1938], ["In", 0.0, 0.25, 0.155], ["In", 0.25, 0.0, 0.155], ["In", 0.0, 0.75, 0.155], ["In", 0.25, 0.5, 0.155], ["In", 0.5, 0.25, 0.155], ["In", 0.75, 0.0, 0.155], ["In", 0.5, 0.75, 0.155], ["In", 0.75, 0.5, 0.155], ["As", 0.125, 0.125, 0.1163], ["As", 0.375, 0.375, 0.1163], ["As", 0.125, 0.625, 0.1163], ["As", 0.375, 0.875, 0.1163], ["As", 0.625, 0.125, 0.1163], ["As", 0.875, 0.375, 0.1163], ["As", 0.625, 0.625, 0.1163], ["As", 0.875, 0.875, 0.1163], ["In", 0.0036, 0.9971, 0.0769], ["In", 0.2416, 0.2582, 0.0775], ["In", 0.9953, 0.5066, 0.0765], ["In", 0.2404, 0.7589, 0.0773], ["In", 0.4997, 0.0032, 0.0775], ["In", 0.7389, 0.2586, 0.078], ["In", 0.5047, 0.498, 0.0786], ["In", 0.7524, 0.7497, 0.0766], ["As", 0.1185, 0.3862, 0.0344], ["As", 0.3759, 0.1393, 0.0395], ["As", 0.1064, 0.8631, 0.0344], ["As", 0.3824, 0.6334, 0.0429], ["As", 0.6329, 0.3922, 0.0356], ["As", 0.873, 0.1368, 0.0413], ["As", 0.6368, 0.8872, 0.0379], ["As", 0.8752, 0.6297, 0.0347], ["In", 0.9549, 0.2821, 0.9995], ["In", 0.2561, 0.9896, 0.0096], ["In", 0.9561, 0.739, 0.9802], ["In", 0.2722, 0.5085, 0.0024], ["In", 0.4776, 0.2948, 0.002], ["In", 0.7777, 0.0044, 0.9994], ["In", 0.4928, 0.7708, 0.0049], ["In", 0.7608, 0.5179, 0.9881], ["O", 0.8088, 0.5353, 0.6131], ["Sr", 0.9467, 0.6242, 0.4657], ["O", 0.1192, 0.6254, 0.4085], ["Sr", 0.9857, 0.6076, 0.6467], ["Sr", 0.5973, 0.4401, 0.8692], ["Sr", 0.8609, 0.4979, 0.7333], ["O", 0.0098, 0.2639, 0.8362], ["O", 0.9001, 0.3887, 0.6799], ["Sr", 0.644, 0.5663, 0.7947], ["Sr", 0.4765, 0.3032, 0.4478], ["O", 0.3617, 0.3916, 0.4031], ["O", 0.8769, 0.8924, 0.974], ["O", 0.2386, 0.3569, 0.7948], ["O", 0.509, 0.2251, 0.9554], ["Sr", 0.2418, 0.0111, 0.5487], ["O", 0.2063, 0.2184, 0.5353], ["O", 0.8518, 0.0323, 0.6788], ["Sr", 0.892, 0.5633, 0.559], ["O", 0.2798, 0.1732, 0.8562], ["Sr", 0.4528, 0.0783, 0.7214], ["O", 0.0781, 0.2358, 0.7282], ["O", 0.1594, 0.3292, 0.4428], ["Sr", 0.1569, 0.0497, 0.7183], ["Sr", 0.2638, 0.786, 0.9515], ["Sr", 0.341, 0.5964, 0.5132], ["O", 0.8317, 0.646, 0.9541], ["Sr", 0.6643, 0.0285, 0.6674], ["O", 0.7676, 0.8135, 0.5598], ["Sr", 0.9605, 0.0645, 0.6275], ["O", 0.8508, 0.6712, 0.6925], ["O", 0.6975, 0.0478, 0.9551], ["Sr", 0.8822, 0.3349, 0.6125], ["Sr", 0.4777, 0.5636, 0.9384], ["Sr", 0.8027, 0.328, 0.827], ["Sr", 0.9159, 0.992, 0.4691], ["O", 0.5294, 0.7527, 0.9536], ["Sr", 0.2461, 0.5042, 0.4414], ["O", 0.3132, 0.944, 0.7424], ["Sr", 0.5692, 0.0694, 0.4812], ["O", 0.0674, 0.7698, 0.9416], ["O", 0.1741, 0.5853, 0.8642], ["Sr", 0.1789, 0.3556, 0.5933], ["O", 0.0626, 0.998, 0.5746], ["Sr", 0.9415, 0.7458, 0.7769], ["O", 0.7719, 0.5366, 0.8489], ["Sr", 0.7511, 0.5005, 0.413], ["O", 0.789, 0.5705, 0.5039], ["O", 0.2339, 0.9672, 0.4856], ["O", 0.0817, 0.0022, 0.8848], ["O", 0.2818, 0.5961, 0.9581], ["O", 0.0575, 0.234, 0.6274], ["Sr", 0.3632, 0.597, 0.8443], ["O", 0.652, 0.4726, 0.9482], ["Sr", 0.7217, 0.8093, 0.9424], ["O", 0.3387, 0.4338, 0.6982], ["O", 0.7519, 0.0422, 0.4996], ["Sr", 0.2845, 0.0187, 0.8958], ["O", 0.5584, 0.5153, 0.4268], ["O", 0.3538, 0.2738, 0.6082], ["Sr", 0.496, 0.8181, 0.8915], ["Sr", 0.9965, 0.1761, 0.5509], ["O", 0.9862, 0.4504, 0.892], ["Sr", 0.1126, 0.0997, 0.8337], ["O", 0.0784, 0.0776, 0.4241], ["O", 0.1874, 0.3217, 0.9176], ["O", 0.3097, 0.167, 0.6886], ["O", 0.6017, 0.1394, 0.4179], ["Sr", 0.6871, 0.7334, 0.7182], ["Sr", 0.989, 0.557, 0.839], ["O", 0.6053, 0.9035, 0.6194], ["O", 0.3119, 0.9679, 0.6037], ["Sr", 0.2769, 0.9776, 0.4269], ["O", 0.3369, 0.1618, 0.4378], ["O", 0.352, 0.3785, 0.9792], ["O", 0.5279, 0.6901, 0.4911], ["O", 0.5985, 0.2053, 0.6912], ["Sr", 0.8173, 0.5044, 0.9098], ["Sr", 0.4452, 0.5442, 0.7365], ["O", 0.7467, 0.2732, 0.8903], ["O", 0.736, 0.7, 0.4333], ["O", 0.3034, 0.7569, 0.4373], ["Sr", 0.1399, 0.5213, 0.9205], ["O", 0.1214, 0.7272, 0.6761], ["Sr", 0.4727, 0.8014, 0.664], ["Sr", 0.773, 0.2436, 0.4973], ["Sr", 0.7209, 0.7414, 0.6155], ["Sr", 0.9749, 0.2777, 0.4308], ["Sr", 0.4966, 0.0317, 0.9637], ["O", 0.4605, 0.6474, 0.7902], ["O", 0.334, 0.7207, 0.6212], ["Sr", 0.7152, 0.5117, 0.6666], ["O", 0.6089, 0.3671, 0.812], ["O", 0.3827, 0.7072, 0.7132], ["O", 0.1373, 0.5824, 0.4901], ["Sr", 0.1917, 0.3679, 0.8539], ["O", 0.0405, 0.8835, 0.7439], ["O", 0.7695, 0.3076, 0.4356], ["O", 0.3795, 0.8887, 0.9917], ["Sr", 0.987, 0.2639, 0.9018], ["Sr", 0.5948, 0.5032, 0.4887], ["Sr", 0.2446, 0.1183, 0.6329], ["O", 0.8311, 0.3104, 0.7627], ["O", 0.9707, 0.1953, 0.4885], ["Sr", 0.4405, 0.8511, 0.5826], ["Sr", 0.2054, 0.6348, 0.5816], ["O", 0.858, 0.3836, 0.9709], ["Sr", 0.3762, 0.2673, 0.9074], ["O", 0.6102, 0.6688, 0.6617], ["Sr", 0.7634, 0.7457, 0.844], ["O", 0.2671, 0.4726, 0.5527], ["O", 0.508, 0.9661, 0.5321], ["Sr", 0.7257, 0.7609, 0.5015], ["O", 0.5749, 0.2654, 0.5011], ["Sr", 0.9611, 0.8627, 0.691], ["Sr", 0.5234, 0.721, 0.4302], ["Sr", 0.0327, 0.9911, 0.9445], ["Sr", 0.4591, 0.8249, 0.7574], ["Sr", 0.175, 0.1571, 0.4766], ["Sr", 0.6702, 0.0613, 0.893], ["O", 0.8878, 0.9064, 0.4127], ["O", 0.4019, 0.4045, 0.8677], ["O", 0.3953, 0.4349, 0.487], ["O", 0.6934, 0.8699, 0.8862], ["Sr", 0.1209, 0.3999, 0.5128], ["O", 0.1058, 0.9839, 0.6636], ["Sr", 0.9591, 0.8461, 0.5547], ["Sr", 0.2774, 0.5967, 0.6658], ["O", 0.9869, 0.3863, 0.5597], ["Sr", 0.0409, 0.3449, 0.7784], ["O", 0.4824, 0.9296, 0.4365], ["O", 0.9556, 0.7494, 0.8377], ["O", 0.9566, 0.81, 0.4938], ["Sr", 0.1703, 0.8478, 0.6257], ["O", 0.8289, 0.1535, 0.5856], ["Sr", 0.2827, 0.2973, 0.7377], ["O", 0.9393, 0.4749, 0.4245], ["Sr", 0.7011, 0.2712, 0.9498], ["O", 0.5709, 0.9053, 0.7102], ["O", 0.4838, 0.0266, 0.9042], ["O", 0.297, 0.8236, 0.8923], ["O", 0.6498, 0.5118, 0.7328], ["O", 0.5205, 0.6237, 0.8812], ["Sr", 0.6283, 0.3082, 0.7488], ["O", 0.9837, 0.5412, 0.7773], ["O", 0.2315, 0.0382, 0.9583], ["Sr", 0.2038, 0.7828, 0.7287], ["Sr", 0.4094, 0.8567, 0.4941], ["Sr", 0.1537, 0.784, 0.4869], ["O", 0.0207, 0.7047, 0.5915], ["O", 0.0105, 0.1845, 0.9603], ["Sr", 0.6895, 0.0019, 0.5625], ["Sr", 0.4369, 0.2996, 0.6625], ["O", 0.1411, 0.4944, 0.6351], ["Sr", 0.1009, 0.7917, 0.8773], ["Sr", 0.8817, 0.2084, 0.7114], ["Sr", 0.0996, 0.3455, 0.6749], ["O", 0.4512, 0.228, 0.7595], ["Sr", 0.4138, 0.2752, 0.816], ["Sr", 0.2009, 0.2351, 0.9699], ["O", 0.2824, 0.7766, 0.5373], ["Sr", 0.3898, 0.3092, 0.5422], ["O", 0.7444, 0.7321, 0.7801]]}, "structure_after_r2scan": {"lattice_angstrom": [[12.219, 0.0, 0.0], [0.0, 12.219, 0.0], [0.0, 0.0, 39.408]], "sites_fractional": [["In", 0.005, 0.0009, 0.3826], ["In", 0.2415, 0.2349, 0.4037], ["In", 0.0153, 0.5121, 0.3799], ["In", 0.2286, 0.7173, 0.3897], ["In", 0.5208, 0.0085, 0.3919], ["In", 0.7166, 0.2228, 0.3936], ["In", 0.4773, 0.4633, 0.3814], ["In", 0.7899, 0.789, 0.3921], ["As", 0.1332, 0.36, 0.3511], ["As", 0.37, 0.1199, 0.3542], ["As", 0.1341, 0.8675, 0.3492], ["As", 0.3756, 0.6233, 0.3492], ["As", 0.6296, 0.3617, 0.3478], ["As", 0.868, 0.1324, 0.351], ["As", 0.634, 0.8754, 0.3519], ["As", 0.8705, 0.6346, 0.349], ["In", 0.9998, 0.2533, 0.311], ["In", 0.2562, 0.0026, 0.3111], ["In", 0.0007, 0.7502, 0.3098], ["In", 0.2463, 0.4938, 0.3109], ["In", 0.4911, 0.2392, 0.3114], ["In", 0.7504, 0.0016, 0.3108], ["In", 0.5036, 0.7535, 0.3113], ["In", 0.75, 0.5006, 0.3105], ["As", 0.125, 0.125, 0.2713], ["As", 0.375, 0.375, 0.2713], ["As", 0.125, 0.625, 0.2713], ["As", 0.375, 0.875, 0.2713], ["As", 0.625, 0.125, 0.2713], ["As", 0.875, 0.375, 0.2713], ["As", 0.625, 0.625, 0.2713], ["As", 0.875, 0.875, 0.2713], ["In", 0.0, 0.0, 0.2325], ["In", 0.25, 0.25, 0.2325], ["In", 0.0, 0.5, 0.2325], ["In", 0.25, 0.75, 0.2325], ["In", 0.5, 0.0, 0.2325], ["In", 0.75, 0.25, 0.2325], ["In", 0.5, 0.5, 0.2325], ["In", 0.75, 0.75, 0.2325], ["As", 0.125, 0.375, 0.1938], ["As", 0.375, 0.125, 0.1938], ["As", 0.125, 0.875, 0.1938], ["As", 0.375, 0.625, 0.1938], ["As", 0.625, 0.375, 0.1938], ["As", 0.875, 0.125, 0.1938], ["As", 0.625, 0.875, 0.1938], ["As", 0.875, 0.625, 0.1938], ["In", 0.0, 0.25, 0.155], ["In", 0.25, 0.0, 0.155], ["In", 0.0, 0.75, 0.155], ["In", 0.25, 0.5, 0.155], ["In", 0.5, 0.25, 0.155], ["In", 0.75, 0.0, 0.155], ["In", 0.5, 0.75, 0.155], ["In", 0.75, 0.5, 0.155], ["As", 0.125, 0.125, 0.1163], ["As", 0.375, 0.375, 0.1163], ["As", 0.125, 0.625, 0.1163], ["As", 0.375, 0.875, 0.1163], ["As", 0.625, 0.125, 0.1163], ["As", 0.875, 0.375, 0.1163], ["As", 0.625, 0.625, 0.1163], ["As", 0.875, 0.875, 0.1163], ["In", 0.0061, 0.9938, 0.0767], ["In", 0.2434, 0.2555, 0.0768], ["In", 0.9969, 0.5042, 0.0762], ["In", 0.2423, 0.7563, 0.0766], ["In", 0.501, 0.0014, 0.0771], ["In", 0.7382, 0.2589, 0.0774], ["In", 0.5054, 0.4963, 0.078], ["In", 0.7541, 0.7473, 0.0761], ["As", 0.1167, 0.3784, 0.0342], ["As", 0.3737, 0.1319, 0.0386], ["As", 0.1052, 0.8577, 0.0339], ["As", 0.3793, 0.6265, 0.042], ["As", 0.6303, 0.3886, 0.0344], ["As", 0.8719, 0.13, 0.0426], ["As", 0.6369, 0.8842, 0.0373], ["As", 0.8771, 0.6253, 0.0346], ["In", 0.954, 0.2683, 0.9996], ["In", 0.2545, 0.9826, 0.0069], ["In", 0.9573, 0.7353, 0.9796], ["In", 0.2684, 0.4987, 0.0013], ["In", 0.4751, 0.2851, 0.0007], ["In", 0.7822, 0.0008, 0.9987], ["In", 0.4911, 0.7656, 0.005], ["In", 0.7663, 0.5086, 0.9873], ["O", 0.7978, 0.5099, 0.6091], ["Sr", 0.962, 0.6078, 0.4635], ["O", 0.1113, 0.6165, 0.4093], ["Sr", 0.9731, 0.581, 0.6444], ["Sr", 0.5877, 0.4176, 0.8666], ["Sr", 0.8506, 0.4726, 0.7312], ["O", 0.9958, 0.2702, 0.8399], ["O", 0.8875, 0.3655, 0.6769], ["Sr", 0.6341, 0.5418, 0.7921], ["Sr", 0.4675, 0.2881, 0.447], ["O", 0.3537, 0.3712, 0.4017], ["O", 0.8824, 0.8904, 0.9734], ["O", 0.2112, 0.2794, 0.7972], ["O", 0.5069, 0.2177, 0.9537], ["Sr", 0.2373, 0.9898, 0.5482], ["O", 0.2007, 0.198, 0.535], ["O", 0.8401, 0.0069, 0.676], ["Sr", 0.8832, 0.5385, 0.5556], ["O", 0.2915, 0.1604, 0.8615], ["Sr", 0.4419, 0.0498, 0.7212], ["O", 0.0618, 0.2099, 0.7255], ["O", 0.1549, 0.3156, 0.4453], ["Sr", 0.142, 0.021, 0.7176], ["Sr", 0.2634, 0.7738, 0.9488], ["Sr", 0.3332, 0.5812, 0.5142], ["O", 0.8271, 0.6456, 0.9558], ["Sr", 0.6509, 0.0018, 0.6657], ["O", 0.7574, 0.7886, 0.5563], ["Sr", 0.9495, 0.0418, 0.6252], ["O", 0.8425, 0.6425, 0.6909], ["O", 0.6984, 0.0387, 0.9545], ["Sr", 0.8741, 0.3115, 0.6097], ["Sr", 0.4797, 0.5503, 0.9413], ["Sr", 0.7895, 0.3077, 0.8257], ["Sr", 0.8955, 0.9714, 0.4701], ["O", 0.5328, 0.7394, 0.9547], ["Sr", 0.2449, 0.4878, 0.4403], ["O", 0.3013, 0.915, 0.741], ["Sr", 0.555, 0.0599, 0.4812], ["O", 0.0669, 0.7591, 0.9399], ["O", 0.1643, 0.5677, 0.8611], ["Sr", 0.1701, 0.3292, 0.592], ["O", 0.0547, 0.9747, 0.5729], ["Sr", 0.9353, 0.7178, 0.7733], ["O", 0.7589, 0.5191, 0.8439], ["Sr", 0.7492, 0.495, 0.4275], ["O", 0.7821, 0.5418, 0.4935], ["O", 0.2272, 0.9505, 0.4835], ["O", 0.0949, 0.9796, 0.8809], ["O", 0.2764, 0.5852, 0.9571], ["O", 0.0469, 0.2112, 0.6253], ["Sr", 0.36, 0.5975, 0.8479], ["O", 0.655, 0.4632, 0.9483], ["Sr", 0.7218, 0.8103, 0.9437], ["O", 0.3199, 0.4051, 0.6984], ["O", 0.7356, 0.0263, 0.4995], ["Sr", 0.2927, 0.9945, 0.8936], ["O", 0.5489, 0.5013, 0.4281], ["O", 0.3434, 0.2488, 0.6079], ["Sr", 0.504, 0.7964, 0.8931], ["Sr", 0.9916, 0.1531, 0.549], ["O", 0.959, 0.466, 0.8959], ["Sr", 0.1228, 0.1144, 0.8349], ["O", 0.107, 0.0967, 0.4129], ["O", 0.1725, 0.326, 0.9156], ["O", 0.2981, 0.1387, 0.6889], ["O", 0.5969, 0.1343, 0.4172], ["Sr", 0.6776, 0.7068, 0.7157], ["Sr", 0.9747, 0.5333, 0.8374], ["O", 0.596, 0.8775, 0.617], ["O", 0.3016, 0.9447, 0.6034], ["Sr", 0.2804, 0.9626, 0.4255], ["O", 0.336, 0.145, 0.4396], ["O", 0.3502, 0.3702, 0.9778], ["O", 0.5201, 0.6725, 0.4911], ["O", 0.5865, 0.1765, 0.6906], ["Sr", 0.7893, 0.5326, 0.9059], ["Sr", 0.4333, 0.515, 0.7354], ["O", 0.7324, 0.2539, 0.8874], ["O", 0.7259, 0.7055, 0.4323], ["O", 0.2992, 0.7479, 0.4366], ["Sr", 0.1241, 0.5256, 0.9197], ["O", 0.1109, 0.7007, 0.6727], ["Sr", 0.4629, 0.7726, 0.6622], ["Sr", 0.7679, 0.2262, 0.4983], ["Sr", 0.7094, 0.7158, 0.6121], ["Sr", 0.9717, 0.2644, 0.4304], ["Sr", 0.4973, 0.0239, 0.9634], ["O", 0.4493, 0.6216, 0.79], ["O", 0.3244, 0.6949, 0.6195], ["Sr", 0.7074, 0.4867, 0.6642], ["O", 0.598, 0.3433, 0.8099], ["O", 0.3729, 0.6771, 0.7112], ["O", 0.1388, 0.5681, 0.4899], ["Sr", 0.1895, 0.366, 0.8524], ["O", 0.0311, 0.8538, 0.7399], ["O", 0.7691, 0.2926, 0.4378], ["O", 0.3767, 0.8799, 0.9895], ["Sr", 0.9653, 0.2798, 0.9031], ["Sr", 0.5757, 0.478, 0.4911], ["Sr", 0.2314, 0.0933, 0.633], ["O", 0.8202, 0.2853, 0.7612], ["O", 0.9638, 0.1595, 0.4857], ["Sr", 0.4308, 0.8305, 0.5815], ["Sr", 0.1927, 0.6079, 0.5817], ["O", 0.8564, 0.3697, 0.9721], ["Sr", 0.3651, 0.2695, 0.9075], ["O", 0.6046, 0.645, 0.6591], ["Sr", 0.7572, 0.7334, 0.839], ["O", 0.2633, 0.4503, 0.5528], ["O", 0.4919, 0.9571, 0.5317], ["Sr", 0.7206, 0.7347, 0.4978], ["O", 0.5696, 0.2589, 0.5011], ["Sr", 0.9497, 0.8357, 0.6876], ["Sr", 0.517, 0.7077, 0.4297], ["Sr", 0.034, 0.9837, 0.9396], ["Sr", 0.4465, 0.7951, 0.7553], ["Sr", 0.1698, 0.1377, 0.4767], ["Sr", 0.6692, 0.0464, 0.8917], ["O", 0.896, 0.9061, 0.4111], ["O", 0.3911, 0.3954, 0.8636], ["O", 0.3817, 0.4209, 0.4856], ["O", 0.6982, 0.8518, 0.8854], ["Sr", 0.1262, 0.3819, 0.5115], ["O", 0.0939, 0.9597, 0.6615], ["Sr", 0.9492, 0.8229, 0.5533], ["Sr", 0.2668, 0.5688, 0.6641], ["O", 0.9801, 0.3642, 0.556], ["Sr", 0.023, 0.3153, 0.7772], ["O", 0.4807, 0.9184, 0.4352], ["O", 0.9477, 0.7265, 0.8348], ["O", 0.9496, 0.7892, 0.4925], ["Sr", 0.1613, 0.8242, 0.6239], ["O", 0.8224, 0.1324, 0.5822], ["Sr", 0.2671, 0.2627, 0.7377], ["O", 0.9385, 0.4595, 0.4228], ["Sr", 0.6993, 0.264, 0.9476], ["O", 0.5584, 0.8774, 0.7086], ["O", 0.4892, 0.996, 0.9053], ["O", 0.3034, 0.7912, 0.8886], ["O", 0.6386, 0.4863, 0.7303], ["O", 0.5266, 0.6013, 0.8843], ["Sr", 0.6176, 0.2814, 0.7468], ["O", 0.9788, 0.5131, 0.7748], ["O", 0.2299, 0.0319, 0.9558], ["Sr", 0.193, 0.7544, 0.7258], ["Sr", 0.4046, 0.8409, 0.4935], ["Sr", 0.1504, 0.772, 0.4864], ["O", 0.0062, 0.6759, 0.5884], ["O", 0.0057, 0.1751, 0.9588], ["Sr", 0.6784, 0.9802, 0.5609], ["Sr", 0.4242, 0.2704, 0.6631], ["O", 0.1306, 0.4707, 0.6323], ["Sr", 0.0976, 0.7774, 0.8719], ["Sr", 0.868, 0.1829, 0.7085], ["Sr", 0.0873, 0.323, 0.6737], ["O", 0.4404, 0.2039, 0.7586], ["Sr", 0.4074, 0.2485, 0.8159], ["Sr", 0.1935, 0.229, 0.9666], ["O", 0.2765, 0.7636, 0.536], ["Sr", 0.3839, 0.2862, 0.5441], ["O", 0.7376, 0.7058, 0.777]]}, "definitions": "The barrier for holes is the channel's valence edge less the insulator's, and that for electrons is the insulator's conduction edge less the channel's. By our own rule, the glass's valence edge passes over one filled level for every 20 anions, which in oxides usually puts it 0.2 to 0.7 eV under the highest, and with nitrogen can put it further. Its conduction edge passes over up to as many empty levels that are spread over fewer than ten atoms.", "run_times": ["r²SCAN and HSE06 on the channel's crystal in our DFT code (8 atoms): 52 s on 16 vCPUs (AMD EPYC).", "melt, quench and vibrations of the glass with PET-MAD, 6 runs (100 atoms): 852 to 1,405 s each on 4 vCPUs (AMD EPYC, Intel Xeon).", "r²SCAN relaxation of the glass in our DFT code, 6 runs (100 atoms): 129 to 1,080 s each on 16 vCPUs (AMD EPYC, Intel Xeon).", "levels of the glass in our DFT code, once with HSE06 and twice with dielectric-dependent PBE0, 6 runs (100 atoms): 289 to 394 s each on 16 vCPUs (AMD EPYC, Intel Xeon).", "melt and quench of the insulator on the channel with PET-MAD, 10 runs (250 atoms): 715 to 1,162 s each on 16 vCPUs (AMD EPYC, Intel Xeon).", "r²SCAN relaxation of the stack in our DFT code, 10 runs (250 atoms): 519 to 1,511 s each on 16 vCPUs (Intel Xeon)."]}